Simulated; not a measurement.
{"formula": "Ca2YSbO6", "space_group": "R3", "property": "effective masses", "method": {"name": "r²SCAN without spin–orbit coupling or phonons, as the bare bands' conductivity masses, averaged over each edge's carriers at 300 K", "program": "The DFT code and BoltzTraP2 26.3.1", "known_error": "We have no test on bands as narrow as its holes', whose masses depend strongly on the functional, and whose real carriers often hop as small polarons, while in our tests the electrons' masses of 12 semiconductors were 8% off HSE06's."}, "notes": ["A carrier's mass is the harmonic mean over directions.", "The distance to the next band is the least at one k-point, among the states within 0.1 eV of the edge.", "Coordinates of k are in the reciprocal axes of the conventional cell.", "The remaining notes are on the crystal's structure and ground state.", "The gap in r²SCAN is typically 20 to 30% too narrow, by our tests."], "values": {"electron_mass_mₑ": 0.51, "electron_masses_by_direction_mₑ": {"in the ab plane": 0.51, "along c": 0.5}, "electron_density_of_states_mass_mₑ": 0.5, "effective_density_of_conduction_states_at_300_K_per_cm3": 8.7e+18, "conduction_bottom_at": "Γ", "distance_to_the_next_conduction_band_eV": 1.74, "hole_mass_mₑ": 6.2, "hole_masses_by_direction_mₑ": {"in the ab plane": 5.2, "along c": 10}, "hole_density_of_states_mass_mₑ": 12, "effective_density_of_valence_states_at_300_K_per_cm3": 9.8e+20, "valence_top_at": "zone-boundary point k = (0.5, 0, 0.5)", "distance_to_the_next_valence_band_eV": 0.02}, "structure": {"cell": {"a": 5.688, "c": 14.411}, "sites": [["Ca", "3a", 0, 0, 0], ["Ca", "3a", 0, 0, 0.4979], ["Y", "3a", 0, 0, 0.2253], ["Sb", "3a", 0, 0, 0.7195], ["O", "9b", 0.0085, 0.4051, 0.4576], ["O", "9b", 0.0816, 0.711, 0.2993]], "relaxed_in": "r²SCAN", "starting_structure": "a calculated one from the Alexandria database"}, "ground_state": {"method": "r²SCAN", "program": "dft", "energy_above_hull_meV_per_atom": 22, "magnetic_order": "none"}, "notes_on_the_results": {"notes": ["The remaining notes are on the crystal's structure and ground state.", "The crystal lies 22 meV per atom above another structure of this formula, one from our own calculations in space group P2_1/c."]}, "run_times": {"this_property": ["r²SCAN single point with band energies (10 atoms, 4×4×4 k-mesh, bands at 74 k-points): 15 s on 4 vCPUs (AMD EPYC).", "r²SCAN single point with band energies, 4 runs (10 atoms, 4×4×4 k-mesh): from 8 s (bands at 213 k-points) to 17 s (bands at 320 k-points) on 16 vCPUs (AMD EPYC), summing to 45 s.", "BoltzTraP2, band interpolation and Boltzmann transport (10 atoms, 7 bands, 539 irreducible k-points): 9 s on 4 vCPUs (Intel Xeon).", "Together these used 14 vCPU-minutes."]}}